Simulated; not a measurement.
{"formula": "RbCuPa2S5", "space_group": "I4/mcm", "property": "band gap", "method": {"name": "HSE06, without phonons or spin–orbit coupling", "program": "dft", "known_error": "We have no test on such magnets, and in our tests on four magnetic dioxides of actinides HSE06 missed the measured gap by 0.3 eV on average."}, "notes": ["The least direct gap is taken within one spin.", "HSE06's band edges were sought on its k-mesh, at points where the ground state's bands lie at or near their edges, and where its own levels pointed to a narrower gap. So a place that symmetry doesn't fix is usually taken from those bands, and is only rough.", "HSE06 with spin–orbit coupling isn't set up here for magnets.", "Spin–orbit coupling, which is left out, splits a partly filled f shell, and may change this gap markedly.", "Coordinates of k are in the reciprocal axes of the conventional cell.", "The remaining notes are on the crystal's structure and ground state.", "Few compounds of Pa have been made, so a missing competing phase is likelier than usual.", "A partly filled 5f shell has several states in r²SCAN, and a calculation can end in one that is up to 0.1 eV per atom above the lowest, with another gap and another ranking of the magnetic orders.", "r²SCAN puts the filled 5f levels of protactinium too high and the empty ones too low, which can close a gap, and then makes its magnetic order unreliable.", "r²SCAN can give a metal moments that are too large, or that the real one lacks, and can choose the wrong order."], "caution": "Some of these results are doubtful; see the notes after them.", "structure": {"cell": {"a": 7.669, "c": 13.659}, "sites": [["Rb", "4a", 0, 0, 0.25], ["Cu", "4b", 0, 0.5, 0.25], ["Pa", "8h", 0.1599, 0.6599, 0], ["S", "4c", 0, 0, 0], ["S", "16l", 0.1441, 0.6441, 0.3741]], "relaxed_in": "r²SCAN", "starting_structure": "a calculated one from the Alexandria database"}, "values": {"band_gap_eV": 0.57, "gap_type": "indirect", "valence_top_at": "near k = (0.36, 0, 0)", "conduction_bottom_at": "zone-boundary point k = (0, 0, 1)", "least_direct_gap_eV": 0.6, "least_direct_gap_at": "zone-boundary point k = (0, 0, 1)", "band_gap_with_spin_orbit_eV": null, "sizes_of_the_largest_moments_within_atomic_spheres_μB": {"Pa": 0.86}}, "ground_state": {"method": "r²SCAN", "program": "dft", "energy_above_hull_meV_per_atom": 46, "band_gap_eV": 0.0, "band_gap_with_spin_orbit_eV": 0.0, "magnetic_order": "ferromagnetic", "kind_of_order_is_decided_in_this_method": false}, "notes_on_the_results": {"notes": ["Both edges belong to the majority spin.", "HSE06's state is the lower of two that were found with the d or f orbitals filled differently, by 3 meV per atom.", "The structure was relaxed as a metal's, since r²SCAN leaves it no gap.", "The remaining notes are on the crystal's structure and ground state.", "The ground state's moments on protactinium are the spins alone, without the orbital moments that spin–orbit coupling brings. The real moments on protactinium, and their order, may be quite different, or they may vanish.", "The magnetic order is undecided, since the lowest states are too close to rank with confidence.", "The ground state's bands, in r²SCAN, touch or overlap only slightly, and that functional can close a real gap.", "Spin–orbit coupling takes the ground state's density of states at the Fermi level from 0.19 to 0.28 per eV per atom."]}, "run_times": {"this_property": ["HSE06 single point with band energies (18 atoms, 75 k-points, bands at 6 k-points, spin-polarised): 25 min on 16 vCPUs (Intel Xeon).", "HSE06 single point with band energies, 2 runs (18 atoms, 75 k-points, spin-polarised): 10 min (bands at 6 k-points) and 11 min (bands at 7 k-points) on 32 vCPUs (Intel Xeon).", "PBEsol+U single point, 2 runs (18 atoms, 2×2×2 k-mesh, spin-polarised): 19 to 41 s each on 4 vCPUs.", "PBEsol+U search for the lowest filling of the orbitals (18 atoms, 2×2×2 k-mesh, spin-polarised, light settings): 2.1 min on 4 vCPUs (Intel Xeon).", "Together these used 18 vCPU-hours."]}}